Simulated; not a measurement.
{"title": "Ga in place of In, by its depth in InAs(111)B-2×2", "sort": "surface segregation", "process": "epitaxy on InAs from the vapour, or its doping, pretreatment or contamination", "equation": "Ga (deep) + In (shallow) → Ga (shallow) + In (deep)", "surface": "InAs(111)B-2×2: one As trimer and one rest atom in each 2×2 unit. It is clean.", "series": [{"series": "surface segregation, as the face changes (dopant: Ga; its sublattice: cation sites; crystal: InAs; cover: none)", "what_changes": "the face", "here": "(111)B-2×2"}, {"series": "surface segregation, as the dopant changes (its sublattice: cation sites; crystal: InAs; face: (111)B-2×2; cover: none)", "what_changes": "the dopant", "here": "Ga"}], "method": {"slab": "The slab has 10 atomic layers, and was built at the bulk's r²SCAN+rVV10 lattice constants. Its lowest two layers are held, as is the underside's ending of H on three dangling bonds in four and AsH₃ on the fourth. The top's reconstruction and cover were chosen, and weren't tested against others. The dopant was relaxed from the lattice's sites. No other form, such as an interstitial, was searched for. For this record DFT relaxed all but the 45 held atoms of the slab's 150 (GaIn₅₉As₇₂H₁₈), in a periodic cell of 14.90 by 14.90 Å at 60° (1.92 nm²) that is 32.5 Å high.", "dft": "Plane-wave PAW DFT in our DFT code, with a cutoff of 510 eV (around which the plane waves fade out), a 2×2 mesh of k-points shifted from Γ by 0.5 and 0.5 of a step, Gaussian smearing of 0.02 eV and a dipole correction. Structures were converged on r²SCAN+rVV10's own forces, to 0.03 eV/Å unless a doubt says otherwise, by our optimiser, in which a learned potential only chooses the next point. Each energy is then a single point with a search for lower electronic states, magnetic ones included. The values in HSE06-D3(BJ), rev-vdW-DF2, RPBE and ωB97M-V are such single points on r²SCAN+rVV10's structures, and not those methods' own minima or saddles. RPBE has no dispersion term, so can put a state that dispersion binds, as it does a large adsorbed molecule, far too high.", "search": "Each slab was relaxed by DFT from the built lattice, with no search for rebuilt forms, so a lower form may exist."}, "known_errors": ["This sort of step missed our check against measurements. Against 6 measured segregation enthalpies on Si(001) and Ge(001), r²SCAN+rVV10 was off by 0.29 eV on average (53% of their mean size), and too low in 4. On the same structures the error was 0.30 eV (53%) in HSE06-D3(BJ), 0.26 eV (47%) in rev-vdW-DF2, 0.28 eV (51%) in RPBE. Of 9 differences over 0.3 eV between those cases, r²SCAN+rVV10 had the right sign in 8, and was off by 0.39 eV (72%) on average. The references are all one laboratory's, from growth that may not have reached equilibrium, and no compound was checked.", "On our structures, mostly of non-metals, VASP's single points repeated 133 of r²SCAN+rVV10's barriers to 0.008 eV on average (1% of their mean size), and 159 reaction energies to 0.012 eV (1%). A finer k-mesh moved such values by under 0.01 eV on average (under 1%), and by 0.17 eV at most.", "Segregation energies can depend more on the k-mesh than that average, where the dopant gives a carrier. A dopant can also give its carrier to the surface's own states, and its energy then needn't have levelled off by the deep reference's layer.", "Energies are electronic ones, extrapolated to no smearing, with no zero-point, thermal or entropy terms and no spin–orbit coupling. They hold for this slab and coverage, and the slab's size wasn't varied for this case."], "values": [{"quantity": "segregation energy to the second atomic layer", "definition": "The neutral slab's energy with the Ga atom there, less that with it in the sixth atomic layer, so it's negative where the shallower site is favoured. There is one Ga atom to 192 Å² of the face, so neither state is the dilute bulk's. Where a layer has several such sites, the lowest counts.", "eV": {"r²SCAN+rVV10": -0.15, "HSE06-D3(BJ)": -0.17, "rev-vdW-DF2": -0.12, "RPBE": -0.15, "ωB97M-V": -0.17}, "agreement": "The slab's 4 methods with dispersion agree on the sign, and span 0.05 eV, or 33% of r²SCAN+rVV10's value. RPBE, without dispersion, has the same sign as r²SCAN+rVV10."}, {"quantity": "segregation energy to the fourth atomic layer", "definition": "As for the value before, at this site.", "eV": {"r²SCAN+rVV10": 0.09, "HSE06-D3(BJ)": 0.09, "rev-vdW-DF2": 0.08, "RPBE": 0.06, "ωB97M-V": 0.1}, "agreement": "The slab's 4 methods with dispersion agree on the sign, and span 0.02 eV. RPBE, without dispersion, has the same sign as r²SCAN+rVV10."}], "states": {"about": "All of these are r²SCAN+rVV10's, unless a key names another method. An atom's number is its place in the cell, and a bonded neighbour is any atom within about 1.3 times the sum of the covalent radii, which at a saddle can be a mere contact. Bader's charges are left out where their basins were doubtful, and on a slab with covalent bonds between like atoms, where their signs can mislead. Löwdin's are on another scale, and are too positive by the electrons that their orbitals miss, as their mean shows. A slab's gap and edges are those of the whole thin slab at its k-points, surface states and underside included, so they aren't the material's own. Those points omit Γ, so they can overstate even the slab's gap, and serve only to compare states. The dipole is the whole cell's, and is positive where its positive end is on top.", "each": [{"state": "Ga in the second atomic layer", "formula": "GaIn₅₉As₇₂H₁₈", "forms_relaxed_by_dft": 2, "bonded_neighbours_Å": {"Ga18": "As30 2.39, As4 2.47, As7 2.47, As6 2.47"}, "loewdin_charges_e": {"Ga18": 0.06, "mean of all atoms": 0.02}, "gap_eV": {"r²SCAN+rVV10": 1.23, "HSE06-D3(BJ)": 1.51}, "band_edges_from_the_vacuum_eV": {"r²SCAN+rVV10": {"highest_filled": -5.38, "lowest_empty": -4.15}, "HSE06-D3(BJ)": {"highest_filled": -5.54, "lowest_empty": -4.02}}, "dipole_e_Å": -1.62, "positions_Å": "As4 8.82 2.36 23.78; As6 12.17 4.30 23.78; As7 8.82 6.24 23.78; Ga18 9.93 4.30 22.73; As30 9.93 4.30 20.34"}, {"state": "Ga in the fourth atomic layer", "formula": "GaIn₅₉As₇₂H₁₈", "forms_relaxed_by_dft": 2, "bonded_neighbours_Å": {"Ga41": "As30 2.47, As53 2.47, As31 2.49, As27 2.49"}, "loewdin_charges_e": {"Ga41": 0.11, "mean of all atoms": 0.02}, "gap_eV": {"r²SCAN+rVV10": 1.22, "HSE06-D3(BJ)": 1.51}, "band_edges_from_the_vacuum_eV": {"r²SCAN+rVV10": {"highest_filled": -5.39, "lowest_empty": -4.17}, "HSE06-D3(BJ)": {"highest_filled": -5.55, "lowest_empty": -4.04}}, "dipole_e_Å": -1.63, "positions_Å": "As27 6.28 2.29 20.60; As30 9.81 4.30 20.11; As31 6.28 6.31 20.60; Ga41 7.38 4.30 19.63; As53 7.40 4.30 17.15"}, {"state": "Ga in the sixth atomic layer", "formula": "GaIn₅₉As₇₂H₁₈", "forms_relaxed_by_dft": 2, "bonded_neighbours_Å": {"Ga65": "As77 2.46, As55 2.47, As51 2.47, As53 2.47"}, "loewdin_charges_e": {"Ga65": 0.1, "mean of all atoms": 0.02}, "gap_eV": {"r²SCAN+rVV10": 1.23, "HSE06-D3(BJ)": 1.52}, "band_edges_from_the_vacuum_eV": {"r²SCAN+rVV10": {"highest_filled": -5.39, "lowest_empty": -4.16}, "HSE06-D3(BJ)": {"highest_filled": -5.55, "lowest_empty": -4.03}}, "dipole_e_Å": -1.62, "positions_Å": "As51 3.82 2.30 16.94; As53 7.27 4.30 16.95; As55 3.82 6.31 16.94; Ga65 4.97 4.30 16.06; As77 4.96 4.30 13.61"}]}, "run_times": ["r²SCAN+rVV10 relaxation in our DFT code, with the learned potential PET-MAD choosing the steps, 6 runs (150 atoms): 127 to 226 s each on 32 vCPUs (AMD EPYC).", "r²SCAN+rVV10 single point in our DFT code, with a search for lower electronic states, 6 runs (150 atoms): 176 to 328 s each on 32 vCPUs (AMD EPYC).", "rev-vdW-DF2 single point in our DFT code, with a search for lower electronic states, 3 runs (150 atoms): 163 to 214 s each on 32 vCPUs (AMD EPYC).", "RPBE single point in our DFT code, with a search for lower electronic states, 3 runs (150 atoms): 120 to 348 s each on 32 vCPUs (AMD EPYC, Intel Xeon).", "HSE06-D3(BJ) single point in our DFT code, with a search for lower electronic states, 3 runs (150 atoms): 69 to 77 s each on one H100.", "ωB97M-V single point in our DFT code, with a search for lower electronic states, 3 runs (150 atoms): 237 to 252 s each on one H100."]}